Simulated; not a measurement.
{"formula": "Fe5CoGa2", "space_group": "Pbam", "property": "orbital make-up of the electronic states", "method": {"name": "r²SCAN, with Löwdin's projections of the states", "program": "our DFT code", "known_error": "In our tests on 61 crystals, our DFT code and VASP agreed within 0.05 eV on a centre and 1 point on a share nine times in ten, but another choice of orbitals often changes a share by 10 to 60% of itself, and typically moves a centre by 0.1 eV, or by 0.3 for an early metal's d and 0.7 for a metal's p."}, "notes": ["Our DFT code projects the states on free atoms' orbitals, made orthogonal by Löwdin's method, and our own script averages over energy, so counts and shares are approximate.", "A shell's centre is the mean energy of the middle 80% of its filled states, over all its element's atoms, and its marks are the means around their 10% and 90% points. Its count includes its share of the bonds, so a formally empty shell has one too.", "Energies are from the Fermi level, and states are counted down to −12 eV, or −17 for Ga 4s and Ga 4p. A shell may have gaps between its marks, so its centre is a mean and needn't be a level. Weight in a distant band can pull a mark far out, and the centre too.", "Densities of states are of both spins, and are converged to about 5%, except beside narrow peaks and in dips. Those at the Fermi level are averaged over about 0.1 eV, so beside a steep edge they take in its tail.", "The rest of the states lies in shells that aren't named, such as most elements' outer s, or in no orbital, as between the atoms. Most metals' empty p shells aren't projected on, so their neighbours' counts and shares take in part of that weight.", "The remaining notes are on the crystal's structure and ground state.", "r²SCAN puts the magnetic metals Cr, Fe and Co too low in energy beside many of their compounds, so one that has been made can seem unstable, most of all where that element is among its competing phases.", "r²SCAN can give a metal moments that are too large, or that the real one lacks, and can choose the wrong order."], "structure": {"cell": {"a": 5.16, "b": 10.329, "c": 3.623}, "sites": [["Fe", "2a", 0, 0, 0], ["Fe", "4g", 0.0059, 0.253, 0], ["Fe", "4h", 0.2467, 0.8754, 0.5], ["Co", "2c", 0, 0.5, 0], ["Ga", "4h", 0.2473, 0.625, 0.5]], "relaxed_in": "r²SCAN", "starting_structure": "a calculated one from the Alexandria database"}, "values": {"filled_shells": {"Fe 3d": {"electrons_per_atom": 6.7, "centre_eV": -2.84, "lower_mark_eV": -4.8, "upper_mark_eV": -1.0}, "Co 3d": {"electrons_per_atom": 7.7, "centre_eV": -2.84, "lower_mark_eV": -4.7, "upper_mark_eV": -1.2}, "Ga 4s": {"electrons_per_atom": 1.3, "centre_eV": -7.7, "lower_mark_eV": -9.9, "upper_mark_eV": -2.7}, "Ga 4p": {"electrons_per_atom": 2.7, "centre_eV": -4.13, "lower_mark_eV": -7.2, "upper_mark_eV": -1.2}}, "states_at_the_fermi_level_per_eV_per_atom": 0.37, "mean_states_per_eV_per_atom_in_ranges_from_the_fermi_level": {"−1.5 to 0 eV": 0.73, "−0.3 to 0 eV": 0.37, "0 to 0.3 eV": 0.45, "0 to 1.5 eV": 0.81}, "shares_at_the_fermi_level_percent": {"Fe 3d": 61, "Ga 4p": 17, "Co 3d": 11, "Ga 4s": 1, "the rest": 9}, "states_at_the_fermi_level_per_eV_per_atom_of_its_element": {"Fe 3d": 0.36, "Co 3d": 0.34, "Ga 4s": 0.017, "Ga 4p": 0.26}}, "ground_state": {"method": "r²SCAN", "program": "our DFT code", "energy_above_hull_meV_per_atom": 24, "magnetic_order": "ferromagnetic"}, "notes_on_the_results": {"notes": ["Within 1.5 eV of the Fermi level the density of states, per eV and atom and averaged over about 0.1 eV, is highest (1.20) at −1.40 eV. Within 1.5 eV of the Fermi level it is lowest (0.36) at −0.20 eV."]}, "run_times": {"this_property": ["Our DFT code, r²SCAN single point with density of states (16 atoms, 280 k-points, 1,638-point k-mesh for the density of states, spin-polarised): 2.0 min on 16 vCPUs (AMD EPYC)."]}}